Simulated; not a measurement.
{"formula": "FeN2Se2", "space_group": "C2/m", "property": "Bader charges", "method": {"name": "r²SCAN+rVV10, with Bader's analysis of the density", "program": "our DFT code", "known_error": "In our tests on over 100 crystals, our DFT code's and VASP's mean charges of an element differed by 0.01 e in the median, and by about 0.3 e at most, in perchlorates, where our DFT code's match a calculation with all the electrons."}, "notes": ["A Bader charge is not an oxidation state: in a salt it's usually smaller, and in an alloy it also counts how the atoms share the space.", "Our own script averages the atoms' charges, and gives any maximum of the density on a bond between two like atoms of a non-metal or metalloid to those atoms.", "Electrons between the atoms, as in an electride, count as an atom's unless the density has a maximum there.", "The remaining notes are on the crystal's structure and ground state.", "r²SCAN+rVV10 can give a metal moments that are too large, or that the real one lacks, and can choose the wrong order."], "caution": "The crystal's structure or ground state is in some doubt; see the notes after the results.", "values": {"mean_charges_e": {"Fe": 0.84, "N": -0.01, "Se": -0.41}, "mean_basin_volumes_Å3": {"Fe": 10.0, "N": 17.5, "Se": 27.0}}, "structure": {"cell": {"a": 6.001, "b": 3.35, "c": 9.908, "beta": 95.04}, "sites": [["Fe", "2a", 0, 0, 0], ["N", "4i", -0.038, 0, 0.5482], ["Se", "4i", 0.3094, 0, 0.8588]], "relaxed_in": "r²SCAN+rVV10", "starting_structure": "a calculated one from the Alexandria database"}, "ground_state": {"method": "r²SCAN+rVV10", "program": "our DFT code", "energy_above_hull_meV_per_atom": 75, "magnetic_order": "ferromagnetic", "kind_of_order_is_decided_in_this_method": false}, "notes_on_the_results": {"notes": ["The remaining notes are on the crystal's structure and ground state.", "The magnetic order is undecided, since the lowest states are too close to rank with confidence."]}, "run_times": {"this_property": ["Our DFT code, r²SCAN+rVV10 single point with Bader charges (5 atoms, 1,024 k-points, spin-polarised): 52 s on 16 vCPUs (AMD EPYC)."]}}